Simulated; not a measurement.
{"formula": "Hf6C", "space_group": "P-31m", "property": "optical response and colour of a metal", "method": {"name": "r²SCAN", "program": "dft", "known_error": "In our tests on 21 metals, its reflectance near 633 nm missed the measured one by 4 percentage points in the median, but by 19 to 28 in copper, TiN and AuAl₂, and in an earlier test by 38 in VN."}, "notes": ["The spectrum is that of independent particles, without local fields or spin–orbit coupling. The free electrons' damping isn't calculated, but taken as 0.1 eV. The transitions between bands are smeared by 0.1 eV, and their lifetimes, which would smooth peaks and dips, are left out.", "A reflectance is a flat surface's at normal incidence, and the colour is that of its mirror reflection in daylight. They and ε are means over polarisations. The film is free-standing and has that mean ε, and the sunlight is AM1.5G. The sphere is far smaller than the wavelength, and a value for a range is a mean over photon energy.", "The lowest plasmon is taken as the first energy at which ε₁ rises through zero with an ε₂ under 2, or under 5 if that zero is sharp. The strongest peak of energy loss can lie far higher. Over 8 eV ε₁ often grazes zero, so the plasmon can be many eV wide, and another zero could have counted. Its energy hasn't been tested against measurement."], "structure": {"cell": {"a": 5.597, "c": 5.202}, "sites": [["Hf", "6k", 0.3264, 0, 0.2549], ["C", "1a", 0, 0, 0]], "relaxed_in": "r²SCAN", "starting_structure": "a calculated one, made by putting other elements into a structure from the Materials Project or the Crystallography Open Database and relaxing it with the learned potential PET-OMat"}, "values": {"unscreened_plasma_energy_of_free_electrons_eV": 2.4, "least_unscreened_plasma_energy_over_polarisations_eV": 2.16, "polarisation_of_plasmon_and_onset": "along c", "lowest_plasmon_eV": 8.78, "interband_onset_eV": null, "reflectance_percent": {"450 nm": 53, "550 nm": 53, "633 nm": 50, "650 nm": 50}, "permittivity_at_633_nm": {"ε1": 5.6, "ε2": 20}, "interband_ε2": {"0.5 eV": 48, "0.75 eV": 39, "1 eV": 34, "1.25 eV": 25, "1.5 eV": 23, "2 eV": 20, "3 eV": 14, "5 eV": 6.9}, "colour_CIELAB": {"L*": 78, "a*": -2, "b*": 0, "C*": 2}, "sunlight_absorbed_by_an_opaque_piece_percent": 46, "daylight_through_a_10_nm_film_percent": 21, "width_of_hyperbolic_range_eV": 0.0, "absorption_of_a_small_sphere_in_water_um2_per_um3": {"400 to 700 nm": 14, "700 to 1350 nm": 5.1}, "mean_interband_ε2_from_800_to_2500_nm": 33}, "ground_state": {"method": "r²SCAN", "program": "dft", "energy_above_hull_meV_per_atom": 51, "magnetic_order": "none"}, "notes_on_the_results": {"notes": ["The free electrons' plasma energy is 2.40 eV (2.2 across c and 2.8 along c). The plasmon is given for light polarised along c, where the crystal conducts best. That polarisation's ε₁ first rises through zero at 0.64 eV, but with an ε₂ of 45 that is too damped to count as a plasmon. The lowest zero that is sharp, or has little loss, is the plasmon at 8.78 eV.", "For light polarised along c, the ε₂ of the transitions between bands is already over 1 at 0.3 eV, the lowest energy that is looked at, so no onset is given. A clear window, in which it stays under 1 just above the plasmon, is looked for only where the plasmon lies under 5 eV.", "At 633 nm, depending on the polarisation, it reflects 51% across c and 48% along c, a contrast of 3 points.", "The absorption of a small sphere of it in water has no strong, clear peak between 0.5 and 5 eV, but rises to 51 μm² per μm³ by 5 eV. The sphere's plasmon needs ε₁ near −3.5 and a small ε₂.", "From 0.92 eV to 1.78 eV, ε₁ is negative for one polarisation and positive for another, and that is the widest of several such stretches. But to count as hyperbolic it has to be larger in size than ε₂ in both, and no such range is 0.05 eV wide. Within that stretch it comes nearest at 1.12 eV, where ε is 7.6 + 29i across c and −5.6 + 33i along c."]}, "run_times": {"this_property": ["r²SCAN single point with independent-particle optics (7 atoms, 576 k-points, 71 empty bands): 35 min on 4 vCPUs (AMD EPYC)."]}}